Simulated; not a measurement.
{"formula": "ScZr2Al", "space_group": "P4/mmm", "property": "relaxed structure and formation energy", "method": {"name": "r²SCAN", "program": "dft", "known_error": "On alloys and other crystals with few anions or none in our tests, it missed measured formation enthalpies by 0.05 eV per atom and volumes by 1.5% on average. Its competing phases and elements may have used any of our builds. Put on one zero, their energies agreed within 0.13 meV per atom in nine of ten, but about one magnetic run in fifty ended in another state."}, "notes": ["A learned potential took the relaxation's first steps, and DFT finished it. No distortion of lower symmetry was looked for, except any that an order of spins or orbitals brings, so the crystal may be unstable against one.", "The hull is built from a list of measured and predicted phases of these elements, in the same method. Most of those were relaxed by a learned potential and then loosely by DFT, which in a few left the potential's cell as it was.", "In our tests the cohesive energies of 22 transition metals missed by 0.4 eV per atom on average, and a compound carries its elements' errors in proportion.", "The states at the Fermi level are averaged over about 0.1 eV.", "The formation energy is relative to hcp Sc (ferromagnetic in r²SCAN, unlike the real metal; the moments lower that metal by about 40 meV per Sc atom), ω-Zr (lower in r²SCAN than its usual form) and fcc Al.", "Our list of phases has no other structure of this formula, so none was compared."], "caution": "Some of these results are doubtful; see the notes after them.", "values": {"formation_energy_eV_per_atom": -0.273, "energy_above_hull_meV_per_atom": 32, "cohesive_energy_eV_per_atom": 5.02, "band_gap_eV": 0.0, "states_at_fermi_level_per_eV_per_atom": 1.01, "unenhanced_sommerfeld_coefficient_mJ_per_K2_per_mol_of_atoms": 2.37, "density_g_per_cm3": 5.03, "volume_Å3_per_atom": 20.98, "magnetic_order": "none", "dimensions_of_bonding": 3, "is_polar": false, "nearest_neighbours_Å": {"Sc–Al": 3.1, "Zr–Zr": 3.1}, "neighbours": {"Sc": "4 Al at 3.10 Å and 8 Zr at 3.10 Å [cuboctahedron]", "Zr": "4 Zr at 3.10 Å, 4 Sc at 3.10 Å and 4 Al at 3.10 Å [cuboctahedron]", "Al": "4 Sc at 3.10 Å and 8 Zr at 3.10 Å [cuboctahedron]"}, "lowest_mixture_of_other_formulas": [{"formula": "Zr3Al", "space_group": "Pm-3m", "share_of_atoms": 0.667, "formation_energy_eV_per_atom": -0.309, "structure_is_from": "the Materials Project"}, {"formula": "Sc3Al", "space_group": "P6_3/mmc", "share_of_atoms": 0.333, "formation_energy_eV_per_atom": -0.295, "structure_is_from": "the Materials Project"}], "energy_above_that_mixture_meV_per_atom": 32}, "structure": {"cell": {"a": 4.377, "c": 4.381}, "sites": [["Sc", "1a", 0, 0, 0], ["Zr", "2e", 0, 0.5, 0.5], ["Al", "1c", 0.5, 0.5, 0]], "relaxed_in": "r²SCAN", "before_relaxation": {"source": "a calculated one from the Alexandria database", "space_group": "P4/mmm", "cell": {"a": 4.384, "c": 4.37}, "sites": [["Sc", "1a", 0, 0, 0], ["Zr", "2e", 0, 0.5, 0.5], ["Al", "1c", 0.5, 0.5, 0]]}}, "notes_on_the_results": {"notes": ["The relaxed crystal is itself among the listed phases, one from Alexandria.", "No state is clearly lower than this one, of those found from eight collinear starts."]}, "run_times": {"relaxation_and_ground_state": ["The learned potential PET-MAD, first guess at the structure, which DFT may not use (4 atoms): 10 s on 4 vCPUs (AMD EPYC).", "r²SCAN single point, 18 runs: from 5 s (4 atoms, 360 k-points, light settings) to 28 s (8 atoms, 196 k-points, spin-polarised, light settings) on 4 vCPUs (AMD EPYC), summing to 3.4 min.", "r²SCAN single point, 2 runs (8 atoms, 1,210 k-points, spin-polarised): 22 to 40 s each on 16 vCPUs (AMD EPYC).", "r²SCAN relaxation, 2 runs (4 atoms, 432 k-points, spin-polarised, 5 steps): 15 to 18 s each on 4 vCPUs (AMD EPYC).", "r²SCAN relaxation (4 atoms, 2,420 k-points, 5 steps): 9 s on 16 vCPUs (AMD EPYC).", "r²SCAN single point with band energies (4 atoms, 588 k-points, bands at 249 k-points): 8 s on 4 vCPUs (AMD EPYC).", "Together these used 36 vCPU-minutes."]}}